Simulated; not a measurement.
{"formula": "Cu2TiSe3", "space_group": "C2/m", "property": "point defect", "of": {"defect": "As on Se's site", "site": ["Se", "4i", 0.2448, 0, 0.2107]}, "method": {"name": "HSE06 supercell at one k-point, with the atoms held where r²SCAN left them after a search in PBEsol, and corrected for its size", "program": "VASP 6.6.1, with our DFT code for the band gap and the permittivities, our DFT code for the step to the valence-band top, and pydefect 0.10.1 for the correction", "known_error": "Only two deep acceptors' levels were checked, which were 0.06 and 0.13 eV deeper than measured. Any check of this hybrid's levels against measurement, here or in the notes, used r²SCAN's step from the supercell's highest filled level to the valence-band top. None was repeated with the hybrid's own step, which is used here. That step is calculated in our DFT code, and is taken to be the same in VASP."}, "notes": ["Only the nearest neighbours are listed, so longer bonds may be left out.", "The remaining notes are on the crystal's structure and ground state.", "r²SCAN puts Cu's and Ag's filled d levels too high, so such a compound's gap is typically 0.6 to 1.1 eV too narrow, and can close."], "caution": "Some of these results are doubtful; see the notes after them.", "values": {"host_band_gap_eV": 0.84, "stable_charges": [0, -1], "further_charges_may_be_stable": true, "transition_levels": [{"charges": "0/-1", "above_valence_band_eV": null, "below_conduction_band_eV": null}]}, "structure": {"cell": {"a": 18.724, "b": 3.758, "c": 6.691, "beta": 95.09}, "sites": [["Cu", "4i", 0.0418, 0, 0.1635], ["Cu", "4i", 0.2898, 0, 0.5626], ["Ti", "4i", 0.3532, 0, 0.9427], ["Se", "4i", 0.0901, 0, 0.8431], ["Se", "4i", 0.2448, 0, 0.2107], ["Se", "4i", 0.4172, 0, 0.6409]], "relaxed_in": "r²SCAN", "starting_structure": "a calculated one, made by putting other elements into a structure from the Materials Project or the Crystallography Open Database and relaxing it with the learned potential PET-OMat"}, "ground_state": {"method": "r²SCAN", "program": "our DFT code", "energy_above_hull_meV_per_atom": 0, "magnetic_order": "none"}, "notes_on_the_results": {"notes": ["Charges from +1 to −1 were calculated, in a supercell of 48 atoms whose images lie 10.1 Å apart. There, at one mean-value k-point, away from Γ, VASP relaxed ten defect structures with PBEsol, and then, with r²SCAN, the best at each charge that the defect held. A relaxation stops, often at its first step in the second functional, once it is predicted to gain under 4 meV more in the first or 8 meV in the second, and that gain is counted. One that runs out of steps may have up to 50 meV left. The size correction (after Kumagai and Oba) uses a static permittivity of 12 to 31 by axis, from our DFT code's perturbation theory with r²SCAN. That functional gives this crystal a direct gap of only 0.47 eV, so the permittivity is a rough one, from a coarse k-mesh that avoids the points of high symmetry. Of three sites it is on the one that is lowest at a charge of −1, by 0.42 and 0.54 eV in PBEsol. Its other charges were started only there, and on another site its levels may differ.", "VASP then ran HSE06 on three of the defect's structures and on the perfect cell, with the atoms held. Those are the states that were stable in r²SCAN or might become so, and the hybrid hasn't tested any other charge. The valence-band top is the perfect cell's highest level, moved by HSE06's own step from its k-point to the true top, and the gap of 0.8 eV is HSE06's by our DFT code. The step from the perfect cell's highest filled level to the valence-band top is 0.24 eV, by two HSE06 runs in our DFT code on r²SCAN's structures: the perfect supercell at its one k-point, and the crystal's own cell on a k-mesh. Having only one k-point shifts that level, usually downwards through the exact exchange, and counting the step from it cancels that error.", "A carrier is widely spread in the hybrid. In so small a cell its exchange with itself and the size correction then make its level too deep, so that isn't settled. In our tests such acceptors came out 0.15 to 0.35 eV deeper than measured.", "A charge of +1 isn't counted, since its last carriers are probably the band's own, which only so small a cell holds near the defect.", "As the Fermi level rises through the gap, the defect's charge seems to go from +1 to 0, then −1. (+1/0) isn't settled, and came out 0.01 eV above the valence-band top and 0.83 eV below the conduction-band bottom. (0/−1) isn't settled, and came out 0.13 eV above the valence-band top and 0.71 eV below the conduction-band bottom.", "At a charge of −1, it has 3 Cu at 2.44 to 2.49 Å and 3 Ti at 2.68 to 2.76 Å, where Se had 3 Cu at 2.43 to 2.53 Å and 3 Ti at 2.76 to 2.83 Å. At a charge of 0, with one unpaired electron, it has 3 Cu at 2.45 to 2.48 Å and 3 Ti at 2.71 to 2.75 Å, where Se had 3 Cu at 2.43 to 2.53 Å and 3 Ti at 2.76 to 2.83 Å. At a charge of +1, it has 3 Cu at 2.45 Å and 3 Ti at 2.68 to 2.83 Å, where Se had 3 Cu at 2.43 to 2.53 Å and 3 Ti at 2.76 to 2.83 Å.", "At a charge of +1 and 0 a carrier has a wide orbital, which in so small a cell gains up to 0.14 eV too much by exchange with itself, so it may be bound that much less."]}, "run_times": {"this_property": ["Our DFT code, r²SCAN single point (12 atoms, 36 k-points): 9 s on 4 vCPUs (Intel Xeon).", "Our DFT code, HSE06 single point with band energies (12 atoms, 80 k-points, bands at 4 k-points): 4.3 min on 16 vCPUs (AMD EPYC).", "Our DFT code, HSE06 single point (12 atoms, 80 k-points): 3.1 min on 16 vCPUs (AMD EPYC).", "Our DFT code, r²SCAN single point with band energies (12 atoms, 135 k-points, bands at 4 k-points): 23 s on 4 vCPUs (Intel Xeon).", "Our DFT code, r²SCAN DFPT permittivity and Born charges with their ground state (12 atoms, 36 k-points): 3.6 min on 16 vCPUs (AMD EPYC).", "Our DFT code, r²SCAN DFPT Γ-point phonons with their ground state (12 atoms, 36 k-points): 16 min on 16 vCPUs (AMD EPYC).", "pydefect, finite-size charge corrections, 12 runs: 2 to 3 s each on 4 vCPUs (AMD EPYC), summing to 32 s.", "Our DFT code, HSE06 single point of the perfect supercell for the step to the valence-band top (48 atoms, 1 k-point): 26 s on 16 vCPUs (Intel Xeon).", "Our DFT code, HSE06 single point with band edges for the step to the valence-band top (12 atoms, 84 k-points): 46 s on 16 vCPUs (Intel Xeon).", "Its runs, timed or not, include those on the perfect crystal, and the semilocal search for the defect's structures."]}}